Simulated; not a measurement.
{"step": "SiBr2CH3* → SiBrCH3* + Br*", "face": "W(110)", "about": "Part of a network of reactions for the thermal atomic layer deposition of W on itself. The slab was cut from the crystal at rev-vdW-DF2's lattice (a = 3.172 Å), and is 6.7 Å thick, with its lowest 50% of atoms held. In rev-vdW-DF2's tests of this slab with Cl, CO and an adatom, a finer k-mesh than the energies' moved an energy of adsorption by up to 0.04 eV (2.1%), a wider cell (where the site was the same) by 0.010 eV (0.5%), and more held layers by 0.02 eV (0.8%), where the percentages are of those energies' mean size.", "method": "Plane-wave PAW DFT in our DFT code. rev-vdW-DF2 made the structures and vibrations, from starts that learned potentials proposed, and r²SCAN+rVV10, optB88-vdW and RPBE are single points on those structures. optB88-vdW is close kin to rev-vdW-DF2, so their agreement shows little, and RPBE has no dispersion, so it binds large fragments too weakly. A star marks what is adsorbed. Each fragment is alone in its cell on a clean face, where a film that grows is crowded and rough. Energies are electronic, with no zero-point energy unless they say so. The slab is W64, with its lowest 32 atoms held, in a cell of 1.14 nm² by 25 Å, with a dipole correction. Its k-mesh is 3×3 for structures and 3×3 for energies, which are extrapolated from a Gaussian smearing of 0.2 eV. Each energy had a search for lower electronic states. rev-vdW-DF2's also tested for a magnet, and the other methods have spin only where it found one. Wavenumbers are with the slab held still, so by the reduced mass the stretch of a bond to one of its atoms is too low, by up to about half where that atom is much the lighter. Reactants and products are each at their lowest found, and apart, from runs that aren't among those timed here. Atoms count as bonded within 1.22 times the sum of their covalent radii plus 0.1 Å, and hollows of different stacking aren't told apart.", "search": "The learned potential PET-MAD began 18 scans and 40 guesses with the bonds half made, and refined the lowest, which it also tried at 24 other places. Another learned potential climbed from 32 copies of the lowest tops. A second search began from a low pose of SiBr2CH3* that DFT had relaxed, and DFT also tried pulling that apart. DFT tried 4 of the lowest paths, and a lower one may exist. Moves between sites and conformers are taken to be faster than the step. One calculator jumped between all these structures, which is the likely cause of any warning on its trajectory's energy.", "known_errors": ["Against 15 barriers of small molecules on Ru, Rh, Ir and NiAl, derived from measurements (three are those of functionals that match molecular beams, one of them RPBE), the mean absolute error was 0.41 eV (46% of the mean size) in rev-vdW-DF2, 0.50 (55%) in r²SCAN+rVV10, 0.35 (39%) in optB88-vdW and 0.16 (18%) in RPBE. On average rev-vdW-DF2 put the 7 from the gas 0.56 eV (77%) too low, the 5 splittings on the surface 0.29 eV (31%) too low and the 3 recombinations 0.28 eV (22%) too high. In rev-vdW-DF2, 29 differences between them of over 0.2 eV (0.87 on average) were 58% off, and 86% had the right sign. So rev-vdW-DF2 missed our pass mark (0.2 eV and 25%, with differences under 50% off and 85% right in sign). RPBE met it. Trends between faces are barely tested. No measured case had a halogen, a precursor or a large ligand, or was on Mo or a silicide.", "A random 162 steps were searched again on PET-MAD alone, about three times as hard and from another seed. In rev-vdW-DF2 its top was over 0.1 eV lower (about 14% of a typical barrier) in 24, and that much higher in 11. Only 10 of the lower ones were converged saddles that lead to the products, and those were at most 0.5 eV lower.", "As a test of the program alone, VASP made r²SCAN+rVV10 single points on the same structures for 1099 steps of smaller fragments without spin. Its barriers differed from our DFT code's by a mean 0.004 eV (0.6% of their mean size), and by at most 0.03."], "outcome": "The top is a saddle that was converged on DFT's forces, with a negative curvature along its mode. DFT relaxations from its two sides gave the structures before and after it. Those could stop at 0.05 eV/Å, so either may be a shelf and no true minimum.", "top_above_the_reactants_eV": {"rev-vdW-DF2": 0.01, "r²SCAN+rVV10": 0.0, "optB88-vdW": 0.02, "RPBE": 0.03, "range": "0.03 eV, of values near zero (0.02 eV without RPBE)"}, "reaction_energy_eV": {"rev-vdW-DF2": 1.82, "r²SCAN+rVV10": 2.03, "optB88-vdW": 1.81, "RPBE": 1.99, "range": "0.22 eV, 12% of their mean size (0.22 eV without RPBE)", "signs": "agree"}, "rates": {"about": "By transition-state theory, at kT/h over the highest in free energy of the top and the two sides, with no tunnelling, diffusion or count of equivalent paths. Where two fragments meet, a constant is per site, and is to be multiplied by both coverages. The adsorbate's atoms vibrate harmonically on a rigid slab, with imaginary modes and those under 50 cm⁻¹ raised to that, which understates the entropy of what is loosely bound.", "°C": [200, 300, 400], "backward": "In every method its free energy only falls, so it's at the theory's ceiling of kT/h, about 1e13 per s."}, "in_rev-vdW-DF2": {"apart": {"SiBr2CH3*": "Si to 3 W; Br to 1 W (×2)", "Br*": "Br to 3 W", "SiBrCH3*": "Br to 1 W"}, "along_the_path": {"before": {"eV_against_the_top_on_the_structures_mesh": -0.01, "parting_Si5–Br7_Å": 2.44, "bonded": "Si to 3 W; Br to 1 W (×2)"}, "top": {"eV_against_the_top_on_the_structures_mesh": 0.0, "parting_Si5–Br7_Å": 2.52, "bonded": "Si to 3 W; Br to 1 W (×2)"}, "after": {"eV_against_the_top_on_the_structures_mesh": -2.25, "parting_Si5–Br7_Å": 3.98, "bonded": "Si to 4 W; Br to 3 W (×2)"}}, "at_the_top": {"bonds_to_the_slab_Å": {"Si5–W(s)": [2.44, 3.04, 3.15], "Br6–W(s)": [2.75], "Br7–W(s)": [2.69]}, "own_bonds_Å": {"C1–H2": 1.1, "C1–H3": 1.1, "C1–H4": 1.1, "C1–Si5": 1.88, "Si5–Br6": 2.42, "Si5–Br7": 2.52}, "bader_charge_e": -0.46, "bader_charges_e": {"C1": -0.71, "H2": 0.03, "H3": 0.04, "H4": 0.03, "Si5": 1.26, "Br6": -0.58, "Br7": -0.54}, "work_function_eV": {"clean": 5.02, "with_it": 4.5}, "d_band_centre_of_the_bonded_atoms_when_clean_eV": 0.0, "largest_move_of_a_slab_atom_Å": 0.08, "wavenumbers_cm-1": "22i 25 37 93 103 109 136 150 182 186 229 292 670 746 761 1214 1389 1392 2940 3021 3040", "structure_Å": "C1 0.00 0.00 3.96; H2 0.52 -0.48 4.80; H3 0.24 1.07 3.94; H4 -1.09 -0.11 4.08; Si5 0.48 -0.75 2.30; Br6 0.44 -3.12 2.80; Br7 2.97 -0.65 2.69; W(s) 0.64 -2.95 0.06; W(s) -0.26 -0.29 0.03; W(s) 2.49 -0.28 0.07"}}, "notes": ["Past the top further bonds part, to give SiCH3* + 2 Br*, so the path doesn't end at the equation's products, and any backward rate follows only from detailed balance. ", "In rev-vdW-DF2, r²SCAN+rVV10, optB88-vdW, RPBE the top lies below the reactants or the products, so the barrier is only the rise to the higher of those."], "run_times": ["a search for a fragment's poses with the learned potential PET-MAD (71 atoms): 444 s on 16 vCPUs (Intel Xeon).", "a search for a step's saddles with the learned potential PET-MAD, 2 runs (71 atoms): 509 to 913 s each on 16 vCPUs (AMD EPYC, Intel Xeon).", "rev-vdW-DF2 search for a saddle and its ends in our DFT code, with the learned potential PET-MAD choosing the steps, 3 runs (71 atoms): 189 to 4,975 s each on 16 vCPUs (AMD EPYC, Intel Xeon).", "rev-vdW-DF2 relaxation of a slab in our DFT code (64 atoms): 78 s on 16 vCPUs (Intel Xeon).", "rev-vdW-DF2 single point on a slab in our DFT code, with a search for lower electronic states, 3 runs (64 to 71 atoms): 122 to 487 s each on 16 vCPUs (AMD EPYC, Intel Xeon).", "r²SCAN+rVV10 single point on a slab in our DFT code, with a search for lower electronic states, 2 runs (64 to 71 atoms): 148 to 151 s each on 16 vCPUs (AMD EPYC).", "optB88-vdW single point on a slab in our DFT code, with a search for lower electronic states, 2 runs (64 to 71 atoms): 45 to 64 s each on 16 vCPUs (AMD EPYC).", "RPBE single point on a slab in our DFT code, with a search for lower electronic states, 2 runs (64 to 71 atoms): 29 to 62 s each on 16 vCPUs (AMD EPYC, Intel Xeon).", "searches for saddles and their ends with a learned potential, and not DFT (71 atoms): 24 s on one shared H100.", "rev-vdW-DF2 force constants of an adsorbate by finite differences in our DFT code, 2 runs (71 atoms): 635 to 677 s each on 16 vCPUs (AMD EPYC)."]}